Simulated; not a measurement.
{"formula": "Ba4MgTa10O30", "space_group": "Imm2", "property": "refractive index and optical absorption", "method": {"name": "r²SCAN by independent particles, moved to HSE06's gap, without excitons, local fields, phonons or spin–orbit coupling", "program": "dft", "known_error": "In our tests on 54 crystals with direct gaps over 1.2 eV, it missed the refractive index measured below the gap by 3% on average, while Abbe numbers were about a quarter too high, and absorption near the edge was often only half the measured."}, "notes": ["The onsets share the error of HSE06's gap. In our tests on 35 oxides of early transition metals to which it gave over 4 eV, HSE06's gap was always wider than the measured one, mostly an edge of absorption, by 1.0 eV on average.", "Coordinates of k are in the reciprocal axes of the conventional cell.", "The remaining notes are on the crystal's structure and ground state.", "In a wide-gap oxide of Ti, V, Nb, Ta, Mo or W, the gap in r²SCAN is typically 0 to 15% below the measured edge of absorption, by our tests."], "structure": {"cell": {"a": 7.791, "b": 10.221, "c": 15.199}, "sites": [["Ba", "2a", 0, 0, 0], ["Ba", "2a", 0, 0, 0.4102], ["Ba", "2b", 0, 0.5, 0.4898], ["Ba", "2b", 0, 0.5, 0.8972], ["Mg", "2a", 0, 0, 0.6753], ["Ta", "4c", 0.2509, 0, 0.2012], ["Ta", "8e", 0.2489, 0.3128, 0.072], ["Ta", "8e", 0.2504, 0.3164, 0.3235], ["O", "2a", 0, 0, 0.1827], ["O", "2b", 0, 0.5, 0.721], ["O", "4c", 0.2349, 0, 0.8722], ["O", "4c", 0.2838, 0, 0.5365], ["O", "4d", 0, 0.1396, 0.5711], ["O", "4d", 0, 0.198, 0.8475], ["O", "4d", 0, 0.2948, 0.0791], ["O", "4d", 0, 0.3353, 0.33], ["O", "8e", 0.2124, 0.1343, 0.7039], ["O", "8e", 0.2203, 0.3695, 0.6082], ["O", "8e", 0.2325, 0.2468, 0.4543], ["O", "8e", 0.2296, 0.1302, 0.2969]], "relaxed_in": "r²SCAN", "starting_structure": "a calculated one from the Materials Project"}, "values": {"refractive_index_at_long_wavelengths": 2.1, "electronic_permittivity": 4.41, "refractive_index_at_589_nm": 2.16, "refractive_index_at_589_nm_by_polarisation": {"along a": 2.19, "along b": 2.13, "along c": 2.15}, "birefringence_at_long_wavelengths": 0.046, "birefringence_at_589_nm": 0.055, "abbe_number": 28, "onset_of_direct_absorption_at_1_per_μm_eV": 4.65, "onset_above_band_gap_eV": 0.57, "onset_of_direct_absorption_at_10_per_μm_eV": 4.95, "direct_absorption_at_589_nm_per_μm": 0, "efficiency_of_an_ideal_solar_cell_0.5_μm_thick_by_direct_absorption_percent": 0.0}, "ground_state": {"method": "r²SCAN", "program": "dft", "energy_above_hull_meV_per_atom": 18, "magnetic_order": "none"}, "notes_on_the_results": {"notes": ["Every transition is moved up by 0.99 eV, which makes the least direct gap 4.10 eV, as in HSE06. The band gap in HSE06 is 4.07 eV, and without phonons nothing is absorbed between the two. The calculated cell is nearly 2 copies of a smaller one, whose bands it folds together, so the least direct gap here may be an indirect gap of that smaller cell.", "The transition across r²SCAN's least direct gap, at a point near k = (0, 0.49, 0) in this cell's folded zone, is forbidden or nearly so: its Kane energy 2|p|²/m is under 0.01 eV. The first transition at that point whose mean Kane energy is 1 eV or more lies 0.80 eV higher.", "Direct absorption that is under 1 per μm, but can still matter in a thick piece, begins at the least direct gap of 4.10 eV.", "Some polarisation reaches 1 per μm at 4.47 eV, and at 4.99 eV all of them do, a spread of 0.51 eV. By axis, it is first reached at 4.47 eV along a, 4.78 eV along b and 4.99 eV along c.", "Up to 11 eV, the mean ε₂, smoothed by 0.1 eV, has a peak of 6.4 at 7.0 eV."]}, "run_times": {"this_property": ["HSE06 single point with band energies (45 atoms, 16 k-points, bands at 5 k-points): 85 s on 16 vCPUs (AMD EPYC).", "r²SCAN single point with independent-particle optics (45 atoms, 32 k-points, 16-point k-mesh for the optics, 381 bands, k·p interpolation between the k-points): 1.8 min on 16 vCPUs (AMD EPYC).", "r²SCAN single point with independent-particle optics (45 atoms, 32 k-points, 1 k-point for the optics, 140 empty bands): 52 s on 16 vCPUs (AMD EPYC).", "Together these used 65 vCPU-minutes."]}}